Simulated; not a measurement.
{"series": "On bare α-Al₂O₃(0001), one Al atom takes one acnac after another", "what_changes": "their number", "about": "These values are gathered from the members' own records, and the series may have further members that aren't given here. A pair of members is compared in the methods that have both. The methods disagree on it if two put it in opposite orders, each by more than any stated margin, and it's otherwise too close to tell if one is within that margin. Signs are counted likewise. A percentage is null where the mean size is within the margin. Agreement between methods doesn't show that they're right.", "quantities": [{"quantity": "the energy to take up the last ligand from its acid, in eV", "methods_and_checks": ["A model of a step in thermal atomic layer etching. Materials and reagents are varied systematically, so this pair needn't be a known or workable etch. Each value is the energy of its equation's right side less the left, so a large positive one is a very unfavourable step. What isn't in square brackets is a gas. Each gas is the one written molecule, though some would condense or form dimers, as those of Al and Ga do strongly. Plane-wave PAW DFT, with no zero-point terms. Learned potentials proposed the structures, r²SCAN+rVV10 converged them, and any other method is a single point on those. RPBE has no dispersion term, so can put a state that dispersion binds, as it does a large adsorbed molecule, far too high. This sort missed our check against whether acetylacetone etches oxide powders continuously, a little or not at all, which tests only an order. Over 9 cases, the energy of an atom's whole removal from one flat face in r²SCAN+rVV10 put 7 of 20 like pairs (35%) in the measured order, where the mark was 75% and chance gives 50%. So these energies alone don't tell which oxides an acid etches. No other acid was tested. Split afterwards, 4 of 6 pairs of one valence were right, but only 3 of the other 14. The likely reason is that these energies lack the entropy of the gas that is used up, and so favour a metal that takes more ligands. With two or more ligands on the atom, one search alone can miss a far lower form. "], "members": [{"member": "1", "note": "[surface] + Hacnac → [Al with 1 acnac, 1 H]. acnac is 4-iminopent-2-en-2-olate.", "r²SCAN+rVV10": -3.15, "HSE06-D3(BJ)": -3.21, "rev-vdW-DF2": -2.78, "RPBE": -1.54, "ωB97M-V": -3.14}, {"member": "2", "note": "[Al with 1 acnac, 1 H] + Hacnac → [Al with 2 acnac, 2 H]. With 2 acnac, the Al atom has moved 3.0 Å from its site. acnac is 4-iminopent-2-en-2-olate. By a learned potential, the surface with 2 acnac on its Al atom and 2 H on its O atoms is metastable by about 0.2 eV. Its own record lists a doubt.", "r²SCAN+rVV10": -2.57, "HSE06-D3(BJ)": -2.62, "rev-vdW-DF2": -2.36, "RPBE": -1.24, "ωB97M-V": -2.66}, {"member": "3", "note": "[Al with 2 acnac, 2 H] + Hacnac → [Al with 3 acnac, 3 H]. With 2 acnac, the Al atom has moved 3.0 Å from its site. With 3 acnac, the Al atom has moved 3.0 Å from its site. acnac is 4-iminopent-2-en-2-olate. By a learned potential, the surface with 2 acnac on its Al atom and 2 H on its O atoms is metastable by about 0.2 eV. Its own record lists a doubt.", "r²SCAN+rVV10": -2.7, "HSE06-D3(BJ)": -2.72, "rev-vdW-DF2": -2.42, "RPBE": -1.04, "ωB97M-V": -2.69}], "agreement": {"margin": 0.03, "all methods but RPBE": {"on_each_member's_sign": {"agree": 3, "disagree": 0}, "on_each_pair's_order": {"agree": 2, "disagree": 0, "too_close_to_tell": 1}}, "all methods": {"on_each_member's_sign": {"agree": 3, "disagree": 0}, "on_each_pair's_order": {"agree": 2, "disagree": 1}}, "HSE06-D3(BJ) against r²SCAN+rVV10": {"on_each_member's_sign": {"agree": 3, "disagree": 0}, "on_each_pair's_order": {"agree": 3, "disagree": 0}, "mean_difference": -0.0433, "mean_absolute_difference_as_percent_of_the_mean_size": 1.5, "mean_absolute_difference_in_changes_between_members_as_percent_of_their_mean_size": 6.9}, "rev-vdW-DF2 against r²SCAN+rVV10": {"on_each_member's_sign": {"agree": 3, "disagree": 0}, "on_each_pair's_order": {"agree": 3, "disagree": 0}, "mean_difference": 0.287, "mean_absolute_difference_as_percent_of_the_mean_size": 10.2, "mean_absolute_difference_in_changes_between_members_as_percent_of_their_mean_size": 27.6}, "ωB97M-V against r²SCAN+rVV10": {"on_each_member's_sign": {"agree": 3, "disagree": 0}, "on_each_pair's_order": {"agree": 2, "disagree": 0, "too_close_to_tell": 1}, "mean_difference": -0.0233, "mean_absolute_difference_as_percent_of_the_mean_size": 1.3, "mean_absolute_difference_in_changes_between_members_as_percent_of_their_mean_size": 17.2}, "RPBE against r²SCAN+rVV10": {"on_each_member's_sign": {"agree": 3, "disagree": 0}, "on_each_pair's_order": {"agree": 2, "disagree": 1}, "mean_difference": 1.53, "mean_absolute_difference_as_percent_of_the_mean_size": 54.6, "mean_absolute_difference_in_changes_between_members_as_percent_of_their_mean_size": 56.9}}}]}